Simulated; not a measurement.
{"formula": "Ba3RhAu", "space_group": "P2_1/m", "property": "electric field gradients and quadrupole couplings", "method": {"name": "r²SCAN", "program": "dft", "known_error": "In our tests on 74 crystals, 83 quadrupole couplings of various elements lay typically 10% from the measured ones, and within 25% four times in five, though small ones can be far off."}, "notes": ["The gradients are for atoms at rest. Vzz is the tensor's principal value of largest size. A coupling is the size of eQVzz/h, for the isotope's tabulated quadrupole moment Q (Stone, IAEA, INDC(NDS)-0833, 2021). A site's number counts its element's sites in the structure's order. The gradients are calculated with harder PAW data than usual, which can change the gradients at elements other than Au by about a tenth.", "Spin–orbit coupling is left out, which can move the gradients at and beside Au. In our tests it moved some heavy elements' by next to nothing, and Bi's in Bi₂Se₃ by over half."], "caution": "Some of these results are doubtful; see the notes after them.", "structure": {"cell": {"a": 8.802, "b": 4.6, "c": 9.48, "beta": 106.74}, "sites": [["Ba", "2e", 0.0999, 0.25, 0.2543], ["Ba", "2e", 0.3001, 0.25, 0.929], ["Ba", "2e", 0.6603, 0.25, 0.4127], ["Rh", "2e", 0.0452, 0.25, 0.5504], ["Au", "2e", 0.6169, 0.25, 0.7893]], "relaxed_in": "r²SCAN", "starting_structure": "a calculated one from the Alexandria database"}, "values": {"sites": {"Ba1": {"Vzz_1e21_V_per_m2": 7.86, "asymmetry": 0.02, "isotope": "137Ba", "quadrupole_coupling_size_MHz": 44.8, "highest_NQR_line_MHz": 22.4}, "Ba2": {"Vzz_1e21_V_per_m2": -5.81, "asymmetry": 0.61, "isotope": "137Ba", "quadrupole_coupling_size_MHz": 33.2, "highest_NQR_line_MHz": 17.6}, "Ba3": {"Vzz_1e21_V_per_m2": 9.7, "asymmetry": 0.67, "isotope": "137Ba", "quadrupole_coupling_size_MHz": 55.3, "highest_NQR_line_MHz": 29.7}, "Rh": {"Vzz_1e21_V_per_m2": 3.73, "asymmetry": 0.94}}}, "ground_state": {"method": "r²SCAN", "program": "dft", "energy_above_hull_meV_per_atom": 46, "magnetic_order": "none"}, "notes_on_the_results": {"notes": ["By Löwdin's projections, Au's d orbitals hold 9.72 electrons, and dxy + dx²−y² − (dxz + dyz)/2 − dz² is 0.00, with z along the axis of Vzz. These counts move charge from anions to cations, so they compare only between sites with like neighbours, and to about 0.03 electron. A positive imbalance makes Vzz more positive, but uneven p orbitals, which aren't counted, often outweigh it.", "At Ba1, Ba2, Ba3 and Rh, a coarser mesh of k-points may change the gradient by up to a quarter, or by 0.04 × 10²¹ V/m² where it is small.", "Where the asymmetry is near 1, Vzz's sign and axis say little."]}, "run_times": {"this_property": ["r²SCAN single point with electric field gradients, 2 runs (10 atoms, 800 eV cutoff): 64 s (540 k-points) and 2.5 min (1,080 k-points) on 16 vCPUs (AMD EPYC).", "r²SCAN single point (10 atoms, 252 k-points): 22 s on 16 vCPUs (AMD EPYC).", "Together these used 63 vCPU-minutes."]}}